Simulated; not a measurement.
{"formula": "TiAgZn6", "space_group": "Amm2", "property": "plasma frequency and Fermi velocity", "method": {"name": "r²SCAN", "program": "The DFT code and BoltzTraP2 26.3.1", "known_error": "In our tests on 28 metals, its plasma frequencies missed the measured ones by 13% in the median and were mostly too high, most of all in the magnets Fe and FeSn, at 1.7 and 2.6 times the measured."}, "notes": ["BoltzTraP2 interpolated the bands from 1016 irreducible k-points. The sums over the Fermi surface are at 300 K, without spin–orbit coupling. The plasma frequency is Drude's, unscreened. All electrons are taken to have one mean free path λ, which isn't calculated. Correlations that make electrons heavier are left out.", "These are the figures of the magnetic order that is given, and can change much with that order.", "The remaining notes are on the crystal's structure and ground state.", "r²SCAN can give a metal moments that are too large, or that the real one lacks, and can choose the wrong order."], "caution": "The crystal's structure or ground state is in some doubt; see the notes after the results.", "values": {"plasma_frequency_eV": 3.68, "rms_fermi_velocity_1e5_m_per_s": 4.67, "resistivity_times_mean_free_path_1e-16_ohm_m2": 18.2, "lowest_plasma_frequency_eV": 3.12, "highest_plasma_frequency_eV": 4.19, "resistivity_times_mean_free_path_along_best_axis_1e-16_ohm_m2": 14.0, "resistivity_times_mean_free_path_along_worst_axis_1e-16_ohm_m2": 27.9}, "structure": {"cell": {"a": 4.209, "b": 6.173, "c": 9.15}, "sites": [["Ti", "2a", 0, 0, 0], ["Ag", "2b", 0.5, 0, 0.2594], ["Zn", "2a", 0, 0, 0.4545], ["Zn", "2b", 0.5, 0, 0.8123], ["Zn", "4d", 0, 0.2115, 0.7246], ["Zn", "4e", 0.5, 0.2182, 0.533]], "relaxed_in": "r²SCAN", "starting_structure": "a calculated one from the Alexandria database"}, "ground_state": {"method": "r²SCAN", "program": "dft", "energy_above_hull_meV_per_atom": 45, "magnetic_order": "antiferromagnetic", "kind_of_order_is_decided_in_this_method": false}, "notes_on_the_results": {"notes": ["The plasma frequency is 4.19 eV along a, 3.65 along b and 3.12 along c, with a root mean square of 3.68. On their own k-mesh, these sums have 0.35 states per eV and atom at the Fermi level.", "The resistivity times λ is 14.0 × 10⁻¹⁶ Ω m² along a, 17.3 along b and 27.9 along c, with a harmonic mean of 18.2.", "The remaining notes are on the crystal's structure and ground state.", "The magnetic order is undecided, since the lowest states are too close to rank with confidence."]}, "run_times": {"this_property": ["r²SCAN single point with band energies, 8 runs (16 atoms, 360 k-points, spin-polarised): from 40 s (bands at 69 k-points) to 2.4 min (bands at 508 k-points) on 16 vCPUs, summing to 14 min.", "BoltzTraP2, band interpolation and Boltzmann transport, 4 runs (16 atoms, 12 bands): from 5 s (69 irreducible k-points) to 11 s (1,016 irreducible k-points) on 4 vCPUs, summing to 29 s.", "Together these used 3.7 vCPU-hours."]}}